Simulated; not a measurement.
{"formula": "Cu6Zn3Ga", "space_group": "P2_1/m", "property": "orbital make-up of the electronic states", "method": {"name": "r²SCAN, with Löwdin's projections of the states", "program": "our DFT code", "known_error": "In our tests on 61 crystals, our DFT code and VASP agreed within 0.05 eV on a centre and 1 point on a share nine times in ten, but another choice of orbitals often changes a share by 10 to 60% of itself, and typically moves a centre by 0.1 eV, or by 0.3 for an early metal's d and 0.7 for a metal's p."}, "notes": ["Our DFT code projects the states on free atoms' orbitals, made orthogonal by Löwdin's method, and our own script averages over energy, so counts and shares are approximate.", "A shell's centre is the mean energy of the middle 80% of its filled states, over all its element's atoms, and its marks are the means around their 10% and 90% points. Its count includes its share of the bonds, so a formally empty shell has one too.", "In our tests against measurement (in arXiv:1505.05245 and arXiv:2007.11150), r²SCAN put the d states of Zn and Cd 1.6 to 3.2 eV too high.", "Energies are from the Fermi level, and states are counted down to −12 eV, or −17 for Zn 3d, Ga 4s and Ga 4p. A shell may have gaps between its marks, so its centre is a mean and needn't be a level. Weight in a distant band can pull a mark far out, and the centre too.", "Densities of states are of both spins, and are converged to about 5%, except beside narrow peaks and in dips. Those at the Fermi level are averaged over about 0.1 eV, so beside a steep edge they take in its tail."], "caution": "Some of these results are doubtful; see the notes after them.", "structure": {"cell": {"a": 7.932, "b": 3.766, "c": 8.289, "beta": 93.68}, "sites": [["Cu", "2e", 0.0519, 0.25, 0.4008], ["Cu", "2e", 0.2515, 0.25, 0.0004], ["Cu", "2e", 0.3492, 0.25, 0.3022], ["Cu", "2e", 0.4491, 0.25, 0.5978], ["Cu", "2e", 0.6495, 0.25, 0.1982], ["Cu", "2e", 0.8503, 0.25, 0.7991], ["Zn", "2e", 0.1491, 0.25, 0.6993], ["Zn", "2e", 0.7472, 0.25, 0.5024], ["Zn", "2e", 0.9527, 0.25, 0.1016], ["Ga", "2e", 0.5542, 0.25, 0.8891]], "relaxed_in": "r²SCAN", "starting_structure": "a calculated one from the Alexandria database"}, "values": {"filled_shells": {"Cu 3d": {"electrons_per_atom": 9.8, "centre_eV": -3.4, "lower_mark_eV": -4.6, "upper_mark_eV": -2.4}, "Zn 3d": {"electrons_per_atom": 10.0, "centre_eV": -7.81, "lower_mark_eV": -8.3, "upper_mark_eV": -7.2}, "Ga 4s": {"electrons_per_atom": 1.3, "centre_eV": -7.13, "lower_mark_eV": -10.6, "upper_mark_eV": -1.5}, "Ga 4p": {"electrons_per_atom": 2.9, "centre_eV": -4.24, "lower_mark_eV": -8.5, "upper_mark_eV": -0.7}}, "states_at_the_fermi_level_per_eV_per_atom": 0.26, "mean_states_per_eV_per_atom_in_ranges_from_the_fermi_level": {"−1.5 to 0 eV": 0.32, "−0.3 to 0 eV": 0.27, "0 to 0.3 eV": 0.24, "0 to 1.5 eV": 0.22}, "shares_at_the_fermi_level_percent": {"Cu 3d": 19, "Ga 4p": 15, "Ga 4s": 3, "Zn 3d": 1, "the rest": 62}, "states_at_the_fermi_level_per_eV_per_atom_of_its_element": {"Cu 3d": 0.082, "Zn 3d": 0.007, "Ga 4s": 0.09, "Ga 4p": 0.39}}, "ground_state": {"method": "r²SCAN", "program": "our DFT code", "energy_above_hull_meV_per_atom": 17, "magnetic_order": "none"}, "notes_on_the_results": {"notes": ["Within 1.5 eV of the Fermi level the density of states, per eV and atom and averaged over about 0.1 eV, is highest (0.40) at −1.35 eV. Within 1.5 eV of the Fermi level it is lowest (0.19) at +1.05 eV.", "The rest of the states lies in shells that aren't named, such as most elements' outer s, or in no orbital, as between the atoms. At the Fermi level it is so large that the named shells are a poor description. Most metals' empty p shells aren't projected on, so their neighbours' counts and shares take in part of that weight."]}, "run_times": {"this_property": ["Our DFT code, r²SCAN single point with density of states (20 atoms, 250 k-points, 1,224-point k-mesh for the density of states): 3.1 min on 16 vCPUs (Intel Xeon)."]}}